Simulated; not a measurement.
{"material": "amorphous SiO₂/largely crystalline HfO₂ with an oxide layer of 50% La and 50% Zr", "family": "dipole layers between amorphous silica and largely crystalline hafnia", "design": {"dopant": "Zr", "codopant": "La", "share": 50}, "added_cations_1e14_per_cm2": {"La": 3.63, "Zr": 3.63}, "method": "Learned potentials made this structure. NEP89 quenched the two films, and PET-MAD relaxed them, and then, with every mass set to 25 u, melted the middle of the stack at 5000 K, held it at 3200 K for 4.5 ps, cooled it to 1400 K in 9 ps and then to 100 K, and relaxed it. r²SCAN at 500 eV (PAW, Γ point, dipole correction) then relaxed it for up to 12 steps, towards 0.12 eV/Å. Atoms tagged 0 stayed where the potentials put them, and those tagged 2 moved as one body. The undoped stacks' and crystalline oxides' values were calculated beforehand in the DFT code, with the same PAW files. A threshold shift is the vacuum step of a blank, which is the same stack with a layer of HfO₂, less this stack's.", "check_against_measurements": "This method missed its check: for six elements, differences between mean shifts were 0.32 V off, where 0.25 was allowed and predicting no change gives 0.44. That supports a large change's direction, and not its size. The other quantities are unchecked. No measured shift was compared for Zr.", "limits": "There is no silicon channel, gate metal or fixed charge, and the layer was put at the interface by hand. The potentials have no explicit long-range electrostatics. PET-MAD's energies favour large dipoles more than r²SCAN's do, so it probably exaggerates differences between layers. The slab's free faces can set its gap. The melt's height is fixed by an assumed volume for each oxide, which the added thickness mostly repeats.", "note": "This is one small glass. Its step scatters from glass to glass by 0.6 to 1.2 V, depending on the layer, so only the mean of many is a prediction. A state's shares are as the DFT code divides it among the atoms, and another division would give other shares.", "zero_of_the_shifts": "The blank only adds HfO₂ to HfO₂, which should shift nothing, yet its vacuum step lies 0.26 ± 0.05 V from that of the stack with no layer, for an unknown cause. So the zero of these shifts is unsure by about that much, and those from the blank were mostly more negative than the measured ones.", "threshold_shift_of_all_cells_V": {"mean": -0.437, "standard_error": 0.067, "cells": 128, "mean_from_the_stack_with_no_layer": -0.173}, "r2SCAN": {"vacuum_step_hafnia_less_silica_eV": -1.106, "slab_gap_eV": 4.132, "highest_filled_state_shares": {"O": 0.94, "Si": 0.0, "Hf": 0.03, "Zr": 0.01, "La": 0.02}, "lowest_empty_state_shares": {"O": 0.37, "Si": 0.01, "Hf": 0.1, "Zr": 0.47, "La": 0.05}, "threshold_shift_V": -0.719, "largest_force_left_eV_per_angstrom": 0.661, "dopants": {"La": {"effective_coordination_number": 5.53, "oxygen_bond_angstrom": 2.399, "share_of_its_oxygens_on_Si": 0.2, "share_of_its_oxygens_on_Hf": 0.75}, "Zr": {"effective_coordination_number": 5.15, "oxygen_bond_angstrom": 2.075, "share_of_its_oxygens_on_Si": 0.31, "share_of_its_oxygens_on_Hf": 0.5}}, "Si_O_Si_bridges": 44, "oxygens_on_one_Si": 8, "O_O_bonds": 0}, "structure_from_the_learned_potentials": {"cell_angstrom": [10.5, 10.5, 29.0], "elements": "O Si O O O O O O Si Si O O O Si O O O Si O O Si O O O Si Si O Si Si Si Si O O O O O O Si Si O Si O Si O O O O O Si Si O O O Si O O O Si O O Si O Si O O Si Si O O O O O Hf O O O Hf O O O O O O O O O Hf O Hf O O O O O O O Hf O O O O O Hf O Hf O O O Hf O Hf Hf Hf O O O Hf O Hf Hf O O O Hf Hf O Hf O Hf O O Hf O O O Hf O Hf Hf Hf O Hf O O Zr Zr La Zr O O Zr O O O O O O O O La La O O O La O", "tags": "1100001100011111010100011011000110001000100101011100010010010101011010002121112222112222121221221112211112122222121211112112212221221111121221111111111111111111111111", "positions_angstrom": [[9.655, 4.116, 12.459], [0.811, 1.128, 9.348], [7.84, 9.416, 5.674], [8.157, 5.403, 7.463], [1.144, 0.239, 5.92], [3.814, 4.537, 5.661], [6.469, 9.001, 10.524], [6.438, 0.944, 9.824], [5.002, 1.686, 6.196], [2.759, 5.348, 6.624], [5.724, 2.92, 5.45], [6.689, 2.021, 16.635], [4.199, 9.839, 9.572], [3.096, 9.87, 10.757], [7.359, 4.808, 11.596], [6.257, 7.045, 12.184], [7.448, 3.324, 8.971], [8.953, 5.092, 11.383], [1.737, 1.59, 8.042], [2.694, 8.447, 11.442], [8.158, 5.497, 5.835], [0.932, 2.723, 5.722], [3.029, 6.828, 6.042], [9.332, 4.918, 9.835], [9.725, 8.109, 11.709], [9.995, 9.21, 8.726], [9.932, 8.555, 10.19], [3.625, 1.043, 13.262], [6.322, 9.556, 6.24], [4.019, 7.942, 6.658], [8.679, 4.283, 8.513], [5.471, 5.814, 9.942], [8.365, 8.819, 12.283], [1.177, 5.092, 6.522], [6.14, 9.698, 7.858], [0.122, 8.522, 5.678], [9.4, 6.557, 11.806], [4.744, 5.787, 8.52], [5.435, 4.437, 5.905], [9.903, 0.354, 8.776], [5.967, 5.65, 11.472], [5.652, 0.36, 5.579], [0.051, 3.935, 6.3], [4.804, 4.816, 12.222], [9.838, 3.474, 7.695], [5.002, 3.067, 10.212], [8.956, 8.503, 7.714], [1.764, 0.078, 10.196], [2.048, 8.059, 12.9], [6.094, 2.383, 9.155], [4.578, 7.365, 8.094], [5.369, 8.294, 5.826], [9.338, 4.465, 5.346], [6.706, 8.594, 12.073], [8.583, 6.984, 5.435], [2.973, 9.179, 6.567], [0.405, 2.177, 10.509], [1.333, 9.26, 6.524], [5.412, 1.902, 7.741], [3.868, 0.111, 11.975], [9.041, 8.372, 6.092], [6.176, 9.344, 13.368], [1.845, 1.586, 6.423], [0.415, 8.48, 12.745], [5.596, 4.886, 7.467], [4.199, 3.4, 11.622], [5.812, 9.99, 9.415], [3.397, 1.702, 6.013], [2.066, 1.374, 13.337], [3.217, 5.222, 8.206], [0.969, 8.95, 8.081], [6.674, 5.241, 5.206], [6.504, 7.796, 23.368], [1.126, 0.493, 18.166], [10.46, 6.058, 23.741], [9.119, 7.821, 18.178], [8.1, 9.51, 17.564], [9.229, 2.648, 20.014], [2.402, 9.554, 23.788], [5.207, 9.545, 23.737], [2.72, 4.298, 21.964], [0.001, 4.31, 21.778], [4.6, 6.458, 15.059], [4.188, 7.557, 17.908], [2.402, 6.048, 23.782], [7.976, 0.8, 21.977], [6.502, 0.797, 23.364], [7.648, 9.55, 23.794], [0.243, 4.225, 19.702], [0.007, 0.801, 21.781], [9.488, 9.567, 16.033], [10.452, 2.561, 23.732], [2.726, 0.799, 21.973], [4.339, 0.706, 14.689], [5.257, 7.791, 21.779], [7.979, 7.804, 21.983], [5.648, 5.277, 16.291], [1.238, 4.007, 14.488], [9.777, 1.762, 13.488], [5.25, 4.296, 21.772], [2.396, 2.553, 23.783], [4.303, 4.683, 17.928], [8.015, 2.701, 17.981], [9.73, 9.523, 20.137], [5.404, 0.679, 19.581], [0.009, 7.815, 21.788], [6.824, 6.826, 16.88], [7.973, 4.305, 21.971], [3.84, 6.048, 22.255], [7.643, 2.55, 23.783], [9.091, 6.054, 22.267], [1.252, 4.302, 23.361], [2.73, 6.116, 18.386], [5.256, 0.792, 21.776], [2.137, 5.997, 16.163], [5.205, 6.041, 23.733], [5.223, 7.861, 19.589], [6.585, 2.428, 19.435], [0.053, 7.668, 19.69], [8.033, 6.066, 18.332], [5.201, 2.549, 23.73], [2.181, 6.469, 13.106], [1.426, 7.782, 18.216], [1.258, 7.804, 23.371], [1.253, 0.802, 23.366], [4.021, 6.053, 20.102], [3.842, 9.549, 22.26], [7.648, 6.047, 23.792], [9.086, 2.554, 22.258], [4.195, 9.538, 20.193], [10.458, 9.562, 23.752], [3.837, 2.55, 22.253], [4.142, 2.593, 20.056], [6.566, 9.421, 19.048], [6.823, 4.412, 17.908], [5.618, 2.348, 15.06], [4.202, 3.772, 15.406], [6.498, 4.298, 23.36], [10.397, 0.909, 19.602], [9.095, 9.554, 22.272], [2.727, 7.801, 21.976], [5.42, 4.252, 19.589], [4.462, 0.721, 17.928], [9.293, 6.074, 20.112], [2.933, 5.236, 14.505], [0.84, 2.672, 12.447], [4.85, 8.796, 15.505], [0.275, 4.602, 16.261], [4.568, 2.372, 12.863], [6.559, 6.212, 19.681], [8.516, 3.28, 14.093], [9.906, 6.255, 15.94], [2.609, 3.514, 11.639], [9.38, 4.426, 18.104], [6.856, 9.722, 16.06], [8.764, 0.796, 18.204], [1.483, 4.337, 17.952], [6.761, 4.217, 14.938], [9.258, 3.16, 15.914], [8.342, 10.363, 14.238], [2.715, 2.122, 18.062], [2.558, 8.771, 14.263], [1.249, 2.508, 19.861], [1.344, 5.97, 19.924], [0.753, 8.157, 16.061], [7.157, 1.854, 13.845]]}, "structure_after_r2SCAN": {"cell_angstrom": [10.5, 10.5, 29.0], "elements": "O Si O O O O O O Si Si O O O Si O O O Si O O Si O O O Si Si O Si Si Si Si O O O O O O Si Si O Si O Si O O O O O Si Si O O O Si O O O Si O O Si O Si O O Si Si O O O O O Hf O O O Hf O O O O O O O O O Hf O Hf O O O O O O O Hf O O O O O Hf O Hf O O O Hf O Hf Hf Hf O O O Hf O Hf Hf O O O Hf Hf O Hf O Hf O O Hf O O O Hf O Hf Hf Hf O Hf O O Zr Zr La Zr O O Zr O O O O O O O O La La O O O La O", "tags": "1100001100011111010100011011000110001000100101011100010010010101011010002121112222112222121221221112211112122222121211112112212221221111121221111111111111111111111111", "positions_angstrom": [[9.665, 4.147, 12.398], [0.765, 1.197, 9.329], [7.84, 9.416, 5.674], [8.157, 5.403, 7.463], [1.144, 0.239, 5.92], [3.814, 4.537, 5.661], [6.308, 8.908, 10.38], [6.461, 0.932, 9.818], [5.002, 1.686, 6.196], [2.759, 5.348, 6.624], [5.724, 2.92, 5.45], [7.056, 2.262, 16.347], [4.13, 10.016, 9.398], [3.056, 9.939, 10.6], [7.368, 4.733, 11.546], [6.328, 6.988, 12.111], [7.448, 3.324, 8.971], [8.952, 5.091, 11.332], [1.737, 1.59, 8.042], [2.68, 8.46, 11.125], [8.158, 5.497, 5.835], [0.932, 2.723, 5.722], [3.029, 6.828, 6.042], [9.344, 4.97, 9.792], [9.711, 8.071, 11.628], [9.995, 9.21, 8.726], [9.988, 8.451, 10.119], [3.596, 1.002, 13.149], [6.322, 9.556, 6.24], [4.019, 7.942, 6.658], [8.679, 4.283, 8.513], [5.475, 5.776, 9.929], [8.329, 8.834, 12.023], [1.177, 5.092, 6.522], [6.14, 9.698, 7.858], [0.122, 8.522, 5.678], [9.311, 6.557, 11.799], [4.744, 5.787, 8.52], [5.435, 4.437, 5.905], [9.903, 0.354, 8.776], [5.981, 5.587, 11.443], [5.652, 0.36, 5.579], [0.051, 3.935, 6.3], [4.792, 4.789, 12.197], [9.838, 3.474, 7.695], [5.025, 3.061, 10.18], [8.956, 8.503, 7.714], [1.691, 0.162, 10.2], [2.089, 8.044, 12.584], [6.113, 2.372, 9.144], [4.578, 7.365, 8.094], [5.369, 8.294, 5.826], [9.338, 4.465, 5.346], [6.68, 8.546, 11.894], [8.583, 6.984, 5.435], [2.973, 9.179, 6.567], [0.342, 2.287, 10.427], [1.333, 9.26, 6.524], [5.412, 1.902, 7.741], [3.843, 0.114, 11.833], [9.041, 8.372, 6.092], [6.143, 9.358, 13.128], [1.845, 1.586, 6.423], [0.432, 8.476, 12.607], [5.596, 4.886, 7.467], [4.205, 3.36, 11.57], [5.749, 10.03, 9.365], [3.397, 1.702, 6.013], [2.04, 1.362, 13.256], [3.217, 5.222, 8.206], [0.969, 8.95, 8.081], [6.674, 5.241, 5.206], [6.606, 8.309, 22.855], [1.42, 0.868, 17.806], [10.563, 6.57, 23.228], [9.134, 8.289, 17.688], [8.285, 10.072, 17.217], [9.368, 3.172, 19.532], [2.505, 10.066, 23.275], [5.31, 10.058, 23.224], [2.823, 4.811, 21.451], [0.104, 4.822, 21.265], [4.643, 6.488, 14.602], [4.254, 8.044, 17.421], [2.505, 6.56, 23.269], [8.079, 1.312, 21.464], [6.605, 1.309, 22.851], [7.751, 10.063, 23.281], [0.346, 4.746, 19.218], [0.11, 1.313, 21.268], [9.624, 10.026, 15.668], [10.555, 3.074, 23.219], [2.829, 1.311, 21.46], [4.301, 0.629, 14.56], [5.36, 8.303, 21.266], [8.082, 8.316, 21.47], [5.703, 5.39, 15.861], [1.312, 4.1, 14.192], [9.733, 1.804, 13.32], [5.352, 4.808, 21.258], [2.499, 3.065, 23.27], [4.369, 5.117, 17.52], [8.24, 3.176, 17.625], [9.813, 10.006, 19.587], [5.482, 1.224, 19.044], [0.112, 8.327, 21.275], [6.823, 7.055, 16.23], [8.076, 4.817, 21.458], [3.943, 6.56, 21.742], [7.746, 3.062, 23.27], [9.194, 6.566, 21.754], [1.355, 4.815, 22.848], [2.804, 6.58, 17.916], [5.358, 1.305, 21.263], [2.19, 6.299, 15.621], [5.308, 6.554, 23.22], [5.287, 8.388, 19.112], [6.725, 2.885, 19.067], [0.115, 8.139, 19.178], [8.069, 6.551, 17.774], [5.304, 3.061, 23.217], [2.216, 6.454, 12.678], [1.487, 8.203, 17.691], [1.361, 8.316, 22.858], [1.356, 1.315, 22.853], [4.101, 6.594, 19.611], [3.945, 10.062, 21.747], [7.751, 6.559, 23.279], [9.189, 3.066, 21.745], [4.248, 10.098, 19.64], [10.561, 10.074, 23.239], [3.94, 3.062, 21.74], [4.235, 3.079, 19.544], [6.642, 9.965, 18.591], [6.92, 4.792, 17.519], [5.575, 2.239, 15.064], [4.189, 3.76, 15.246], [6.601, 4.81, 22.846], [10.623, 1.393, 19.13], [9.198, 10.066, 21.759], [2.83, 8.314, 21.463], [5.523, 4.686, 19.139], [4.757, 1.545, 17.248], [9.366, 6.567, 19.607], [3.03, 5.283, 14.085], [0.84, 2.725, 12.399], [5.014, 8.788, 15.227], [0.319, 5.059, 15.794], [4.541, 2.338, 12.804], [6.632, 6.776, 19.113], [8.391, 3.295, 13.886], [9.964, 6.696, 15.395], [2.628, 3.504, 11.527], [9.485, 4.986, 17.622], [6.96, 10.019, 15.747], [9.073, 1.325, 17.775], [1.55, 4.849, 17.491], [6.681, 4.237, 14.578], [9.343, 3.55, 15.605], [8.342, 10.445, 13.854], [2.784, 2.687, 17.467], [2.663, 8.793, 13.887], [1.379, 3.042, 19.35], [1.444, 6.482, 19.468], [0.85, 8.576, 15.53], [7.039, 1.826, 13.692]]}, "run_times": ["melt and quench of 2 cells with the learned potential PET-MAD, 64 runs (166 atoms): 2,901 to 5,282 s each on 4 vCPUs (AMD EPYC, Intel Xeon).", "r²SCAN relaxation, 128 runs (166 atoms): 140 to 1,942 s each on 16 vCPUs (AMD EPYC, Intel Xeon).", "HSE06 single point, 4 runs (166 atoms): 425 to 568 s each on 16 vCPUs (AMD EPYC)."]}